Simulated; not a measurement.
{"series": "XPS lines: interstitial H in a stack of Si₃N₄ on Si(001), by its depth at interface 1, Si(001) under Si₃N₄", "what_changes": "its depth. The atom with the hole differs too, as each member says", "about": "These values are gathered from the members' own records, and the series may have further members that aren't given here. A pair of members is compared in the methods that have both. The methods disagree on it if two put it in opposite orders, each by more than any stated margin, and it's otherwise too close to tell if one is within that margin. Signs are counted likewise. A percentage is null where the mean size is within the margin. Agreement between methods doesn't show that they're right.", "quantities": [{"quantity": "the change that the defect makes in an atom's Si 2p binding energy, in eV, with the defect in charge +1", "methods_and_checks": ["XPS binding energies by ΔSCF in VASP 6.6.1, with plane waves to 420 eV and PAW potentials, in the screened hybrid HSE06, the meta-GGA r²SCAN and the GGA PBEsol, each self-consistent. A binding energy is the total energy with one core electron taken from one atom, less the ground state's, with the atoms held. The valence electrons relax about the hole. The hole is spherical and has no spin, and the other core electrons are frozen, so there are no multiplets, spin–orbit splittings, satellites or widths. The structures were relaxed beforehand in our DFT code's HSE06. The runs have the one k-point (¼, ¼, ¼). The electron leaves the cell, and the hole's periodic images are removed by this study's own solution of Komsa and Pasquarello's model, with the layers' calculated optical permittivities. That leaves a lone hole at its nearest interface, with the thick layer on each side going on for ever, and with any layer of under 8.5 Å between them as it is. No layer has free carriers. The defect has the lowest form that a search found near its site, from starts that were built by rule or proposed by learned potentials. It's named as it was built, and its bonds show what it became. Only a few of the added and near atoms have a hole. Most near ones were picked for a bond to an added atom or for the largest change of their potential in our DFT code, so they aren't typical. Each charge has the spin that a search for lower electronic states found in our DFT code, and keeps it with the hole. Of the charges that stayed at the defect, those given are up to three that HSE06 has lowest as the Fermi level crosses the gap of Si, with the one at its top, and the neutral one of a bare O vacancy. None under −4 was tried, and those over +4 only for some impurities and added protons. The defect's own images are removed by that model too, with static permittivities, and its cell is lined up with the clean stack at the far atoms. Each binding energy is calculated as a difference from the same line in a gas, and put on an absolute scale by the measured Si 2p at 107.3 eV in SiH₄ (as given in Ozaki, arXiv:1607.05544, 2016). A shift uses no measured value. The valence edge of Si is its bulk's, at the layer's middle in the clean stack, in each functional's own bands, and a crystal's includes spin–orbit coupling. Its distance from this cell's last filled level is our DFT code's, with r²SCAN's for PBEsol. A measurement from the Fermi level is higher by that level's height over the edge. Against measurements, this study's HSE06 values (r²SCAN's at metals) were off on average by 0.32 eV (28.4%) in 55 shifts of atoms at interfaces or defects (with the right sign in 50 of the 51 of 0.3 eV or more), 0.33 eV (12.1%) in 16 shifts between layers (with the right sign in 16 of the 16 of 0.3 eV or more) and 0.42 eV (42% of a typical shift of 1 eV) in 38 lines counted from another element's or from a metal's Fermi level. Our marks are 25% with nine right signs in ten for each of the first two groups, and 0.5 eV for the third. By those, the first misses. Without GeO₂'s values, whose miss led us to change Ge's PAW file, the first group was 0.29 eV (26.6%) off, and the first misses. 49 more measured values have no calculated one. A measured peak's assignment to a bonding is itself often inferred, and some were measured on another shell, as Ga's and Ge's 3d. Of the shifts in the first two groups, Si's 36 were 0.20 eV (10.8%) off. As a test of the frozen core, HSE06's shifts between gas molecules were set against all-electron ΔSCF in PySCF: Si 2p was, on average over 5 shifts, 0.26 eV (12%) too large. Each value is one atom's, in one small model, and atoms of one bonding differ by a few tenths of an eV in a glass. The core is frozen but for the hole."], "members": [{"member": "interstitial H, 8.3 Å into the Si from interface 1: Si46, 3.2 Å from the defect's centre, with bonds to four Si", "HSE06": 0.44, "r²SCAN": 0.42, "PBEsol": 0.36}, {"member": "interstitial H, 8.3 Å into the Si from interface 1: Si55, bonded to the added H, with bonds to three Si and one H", "HSE06": 1.08}, {"member": "interstitial H, 8.3 Å into the Si from interface 1: Si65, bonded to the added H, with bonds to three Si and one H", "HSE06": 1.06}, {"member": "interstitial H, 1.5 Å into the amorphous Si₃N₄ from interface 1: Si181, 3.1 Å from the defect's centre, with bonds to four N", "HSE06": 0.41, "r²SCAN": 0.39, "PBEsol": 0.35}, {"member": "interstitial H, 1.5 Å into the amorphous Si₃N₄ from interface 1: Si191, 2.4 Å from the defect's centre, with bonds to four N", "HSE06": 0.96, "r²SCAN": 0.9, "PBEsol": 0.82}, {"member": "interstitial H, 1.5 Å into the amorphous Si₃N₄ from interface 1: Si192, 2.3 Å from the defect's centre, with bonds to four N", "HSE06": 1.08, "r²SCAN": 1.02, "PBEsol": 0.93}], "agreement": {"margin": 0.1, "all methods": {"on_each_member's_sign": {"agree": 4, "disagree": 0}, "on_each_pair's_order": {"agree": 5, "disagree": 0, "too_close_to_tell": 1}}, "r²SCAN against HSE06": {"on_each_member's_sign": {"agree": 4, "disagree": 0}, "on_each_pair's_order": {"agree": 5, "disagree": 0, "too_close_to_tell": 1}, "mean_difference": -0.04, "mean_absolute_difference_as_percent_of_the_mean_size": 5.5, "mean_absolute_difference_in_changes_between_members_as_percent_of_their_mean_size": 6.3}, "PBEsol against HSE06": {"on_each_member's_sign": {"agree": 4, "disagree": 0}, "on_each_pair's_order": {"agree": 5, "disagree": 0, "too_close_to_tell": 1}, "mean_difference": -0.108, "mean_absolute_difference_as_percent_of_the_mean_size": 14.9, "mean_absolute_difference_in_changes_between_members_as_percent_of_their_mean_size": 13.0}}}, {"quantity": "the change that the defect makes in an atom's Si 2p binding energy, in eV, with the defect in charge −1", "methods_and_checks": ["XPS binding energies by ΔSCF in VASP 6.6.1, with plane waves to 420 eV and PAW potentials, in the screened hybrid HSE06, the meta-GGA r²SCAN and the GGA PBEsol, each self-consistent. A binding energy is the total energy with one core electron taken from one atom, less the ground state's, with the atoms held. The valence electrons relax about the hole. The hole is spherical and has no spin, and the other core electrons are frozen, so there are no multiplets, spin–orbit splittings, satellites or widths. The structures were relaxed beforehand in our DFT code's HSE06. The runs have the one k-point (¼, ¼, ¼). The electron leaves the cell, and the hole's periodic images are removed by this study's own solution of Komsa and Pasquarello's model, with the layers' calculated optical permittivities. That leaves a lone hole at its nearest interface, with the thick layer on each side going on for ever, and with any layer of under 8.5 Å between them as it is. No layer has free carriers. The defect has the lowest form that a search found near its site, from starts that were built by rule or proposed by learned potentials. It's named as it was built, and its bonds show what it became. Only a few of the added and near atoms have a hole. Most near ones were picked for a bond to an added atom or for the largest change of their potential in our DFT code, so they aren't typical. Each charge has the spin that a search for lower electronic states found in our DFT code, and keeps it with the hole. Of the charges that stayed at the defect, those given are up to three that HSE06 has lowest as the Fermi level crosses the gap of Si, with the one at its top, and the neutral one of a bare O vacancy. None under −4 was tried, and those over +4 only for some impurities and added protons. The defect's own images are removed by that model too, with static permittivities, and its cell is lined up with the clean stack at the far atoms. Each binding energy is calculated as a difference from the same line in a gas, and put on an absolute scale by the measured Si 2p at 107.3 eV in SiH₄ (as given in Ozaki, arXiv:1607.05544, 2016). A shift uses no measured value. The valence edge of Si is its bulk's, at the layer's middle in the clean stack, in each functional's own bands, and a crystal's includes spin–orbit coupling. Its distance from this cell's last filled level is our DFT code's, with r²SCAN's for PBEsol. A measurement from the Fermi level is higher by that level's height over the edge. Against measurements, this study's HSE06 values (r²SCAN's at metals) were off on average by 0.32 eV (28.4%) in 55 shifts of atoms at interfaces or defects (with the right sign in 50 of the 51 of 0.3 eV or more), 0.33 eV (12.1%) in 16 shifts between layers (with the right sign in 16 of the 16 of 0.3 eV or more) and 0.42 eV (42% of a typical shift of 1 eV) in 38 lines counted from another element's or from a metal's Fermi level. Our marks are 25% with nine right signs in ten for each of the first two groups, and 0.5 eV for the third. By those, the first misses. Without GeO₂'s values, whose miss led us to change Ge's PAW file, the first group was 0.29 eV (26.6%) off, and the first misses. 49 more measured values have no calculated one. A measured peak's assignment to a bonding is itself often inferred, and some were measured on another shell, as Ga's and Ge's 3d. Of the shifts in the first two groups, Si's 36 were 0.20 eV (10.8%) off. As a test of the frozen core, HSE06's shifts between gas molecules were set against all-electron ΔSCF in PySCF: Si 2p was, on average over 5 shifts, 0.26 eV (12%) too large. Each value is one atom's, in one small model, and atoms of one bonding differ by a few tenths of an eV in a glass. The core is frozen but for the hole."], "members": [{"member": "interstitial H, 8.1 Å into the Si from interface 1: Si46, 4.2 Å from the defect's centre, with bonds to four Si", "HSE06": -0.72, "r²SCAN": -0.69, "PBEsol": -0.59}, {"member": "interstitial H, 8.1 Å into the Si from interface 1: Si55, bonded to the added H, with bonds to four Si and one H", "HSE06": -0.46, "r²SCAN": -0.45, "PBEsol": -0.41}, {"member": "interstitial H, 8.1 Å into the Si from interface 1: Si65, 2.6 Å from the defect's centre, with bonds to four Si", "HSE06": -0.57, "r²SCAN": -0.55, "PBEsol": -0.47}, {"member": "interstitial H, 1.1 Å into the amorphous Si₃N₄ from interface 1: Si191, bonded to the added H, with bonds to four N and one H", "HSE06": -1.23, "r²SCAN": -1.2, "PBEsol": -1.11}, {"member": "interstitial H, 1.1 Å into the amorphous Si₃N₄ from interface 1: Si181, bonded to the added H, with bonds to four N and one H", "HSE06": -1.16, "r²SCAN": -1.13, "PBEsol": -1.07}, {"member": "interstitial H, 1.1 Å into the amorphous Si₃N₄ from interface 1: Si192, 3.5 Å from the defect's centre, with bonds to four N", "HSE06": -0.37, "r²SCAN": -0.36, "PBEsol": -0.32}], "agreement": {"margin": 0.1, "all methods": {"on_each_member's_sign": {"agree": 6, "disagree": 0}, "on_each_pair's_order": {"agree": 12, "disagree": 0, "too_close_to_tell": 3}}, "r²SCAN against HSE06": {"on_each_member's_sign": {"agree": 6, "disagree": 0}, "on_each_pair's_order": {"agree": 12, "disagree": 0, "too_close_to_tell": 3}, "mean_difference": 0.0217, "mean_absolute_difference_as_percent_of_the_mean_size": 2.9, "mean_absolute_difference_in_changes_between_members_as_percent_of_their_mean_size": 2.6}, "PBEsol against HSE06": {"on_each_member's_sign": {"agree": 6, "disagree": 0}, "on_each_pair's_order": {"agree": 12, "disagree": 0, "too_close_to_tell": 3}, "mean_difference": 0.09, "mean_absolute_difference_as_percent_of_the_mean_size": 12.0, "mean_absolute_difference_in_changes_between_members_as_percent_of_their_mean_size": 9.5}}}, {"quantity": "the change that the defect makes in an atom's N 1s binding energy, in eV, with the defect in charge +1", "methods_and_checks": ["XPS binding energies by ΔSCF in VASP 6.6.1, with plane waves to 420 eV and PAW potentials, in the screened hybrid HSE06, the meta-GGA r²SCAN and the GGA PBEsol, each self-consistent. A binding energy is the total energy with one core electron taken from one atom, less the ground state's, with the atoms held. The valence electrons relax about the hole. The hole is spherical and has no spin, and the other core electrons are frozen, so there are no multiplets, spin–orbit splittings, satellites or widths. The structures were relaxed beforehand in our DFT code's HSE06. The runs have the one k-point (¼, ¼, ¼). The electron leaves the cell, and the hole's periodic images are removed by this study's own solution of Komsa and Pasquarello's model, with the layers' calculated optical permittivities. That leaves a lone hole at its nearest interface, with the thick layer on each side going on for ever, and with any layer of under 8.5 Å between them as it is. No layer has free carriers. The defect has the lowest form that a search found near its site, from starts that were built by rule or proposed by learned potentials. It's named as it was built, and its bonds show what it became. Only a few of the added and near atoms have a hole. Most near ones were picked for a bond to an added atom or for the largest change of their potential in our DFT code, so they aren't typical. Each charge has the spin that a search for lower electronic states found in our DFT code, and keeps it with the hole. Of the charges that stayed at the defect, those given are up to three that HSE06 has lowest as the Fermi level crosses the gap of Si, with the one at its top, and the neutral one of a bare O vacancy. None under −4 was tried, and those over +4 only for some impurities and added protons. The defect's own images are removed by that model too, with static permittivities, and its cell is lined up with the clean stack at the far atoms. Each binding energy is calculated as a difference from the same line in a gas, and put on an absolute scale by the measured N 1s at 405.56 eV in NH₃ (as given in Huang, J. Chem. Theory Comput., 20, 7990, 2024). A shift uses no measured value. The valence edge of Si is its bulk's, at the layer's middle in the clean stack, in each functional's own bands, and a crystal's includes spin–orbit coupling. Its distance from this cell's last filled level is our DFT code's, with r²SCAN's for PBEsol. A measurement from the Fermi level is higher by that level's height over the edge. Against measurements, this study's HSE06 values (r²SCAN's at metals) were off on average by 0.32 eV (28.4%) in 55 shifts of atoms at interfaces or defects (with the right sign in 50 of the 51 of 0.3 eV or more), 0.33 eV (12.1%) in 16 shifts between layers (with the right sign in 16 of the 16 of 0.3 eV or more) and 0.42 eV (42% of a typical shift of 1 eV) in 38 lines counted from another element's or from a metal's Fermi level. Our marks are 25% with nine right signs in ten for each of the first two groups, and 0.5 eV for the third. By those, the first misses. Without GeO₂'s values, whose miss led us to change Ge's PAW file, the first group was 0.29 eV (26.6%) off, and the first misses. 49 more measured values have no calculated one. A measured peak's assignment to a bonding is itself often inferred, and some were measured on another shell, as Ga's and Ge's 3d. As a test of the frozen core, HSE06's shifts between gas molecules were set against all-electron ΔSCF in PySCF: N 1s was, on average over 5 shifts, 0.07 eV (2%) off. Each value is one atom's, in one small model, and atoms of one bonding differ by a few tenths of an eV in a glass. The core is frozen but for the hole."], "members": [{"member": "interstitial H, 0.4 Å into the amorphous Si₃N₄ from interface 1: N151, bonded to the added H, with bonds to two Si and one H", "note": "With the defect in charge +1, the stack's own bond N151–H152 has broken.", "HSE06": 0.7, "r²SCAN": 0.68, "PBEsol": 0.65}, {"member": "interstitial H, 0.4 Å into the amorphous Si₃N₄ from interface 1: N227, 3.4 Å from the defect's centre, with bonds to three Si and one H", "note": "With the defect in charge +1, the stack's own bond N151–H152 has broken.", "HSE06": 2.29, "r²SCAN": 2.25, "PBEsol": 2.06}, {"member": "interstitial H, 1.5 Å into the amorphous Si₃N₄ from interface 1: N224, bonded to the added H, with bonds to three Si and one H", "note": "Another record of it has 2.83 in r²SCAN.", "HSE06": 2.86, "r²SCAN": 2.82, "PBEsol": 2.62}, {"member": "interstitial H, 1.5 Å into the amorphous Si₃N₄ from interface 1: N242, 2.9 Å from the defect's centre, with bonds to three Si", "HSE06": 0.85, "r²SCAN": 0.82, "PBEsol": 0.75}], "agreement": {"margin": 0.1, "all methods": {"on_each_member's_sign": {"agree": 4, "disagree": 0}, "on_each_pair's_order": {"agree": 5, "disagree": 0, "too_close_to_tell": 1}}, "r²SCAN against HSE06": {"on_each_member's_sign": {"agree": 4, "disagree": 0}, "on_each_pair's_order": {"agree": 6, "disagree": 0}, "mean_difference": -0.0325, "mean_absolute_difference_as_percent_of_the_mean_size": 1.9, "mean_absolute_difference_in_changes_between_members_as_percent_of_their_mean_size": 0.9}, "PBEsol against HSE06": {"on_each_member's_sign": {"agree": 4, "disagree": 0}, "on_each_pair's_order": {"agree": 5, "disagree": 0, "too_close_to_tell": 1}, "mean_difference": -0.155, "mean_absolute_difference_as_percent_of_the_mean_size": 9.3, "mean_absolute_difference_in_changes_between_members_as_percent_of_their_mean_size": 8.8}}}, {"quantity": "the change that the defect makes in an atom's N 1s binding energy, in eV, with the defect in charge −1", "methods_and_checks": ["XPS binding energies by ΔSCF in VASP 6.6.1, with plane waves to 420 eV and PAW potentials, in the screened hybrid HSE06, the meta-GGA r²SCAN and the GGA PBEsol, each self-consistent. A binding energy is the total energy with one core electron taken from one atom, less the ground state's, with the atoms held. The valence electrons relax about the hole. The hole is spherical and has no spin, and the other core electrons are frozen, so there are no multiplets, spin–orbit splittings, satellites or widths. The structures were relaxed beforehand in our DFT code's HSE06. The runs have the one k-point (¼, ¼, ¼). The electron leaves the cell, and the hole's periodic images are removed by this study's own solution of Komsa and Pasquarello's model, with the layers' calculated optical permittivities. That leaves a lone hole at its nearest interface, with the thick layer on each side going on for ever, and with any layer of under 8.5 Å between them as it is. No layer has free carriers. The defect has the lowest form that a search found near its site, from starts that were built by rule or proposed by learned potentials. It's named as it was built, and its bonds show what it became. Only a few of the added and near atoms have a hole. Most near ones were picked for a bond to an added atom or for the largest change of their potential in our DFT code, so they aren't typical. Each charge has the spin that a search for lower electronic states found in our DFT code, and keeps it with the hole. Of the charges that stayed at the defect, those given are up to three that HSE06 has lowest as the Fermi level crosses the gap of Si, with the one at its top, and the neutral one of a bare O vacancy. None under −4 was tried, and those over +4 only for some impurities and added protons. The defect's own images are removed by that model too, with static permittivities, and its cell is lined up with the clean stack at the far atoms. Each binding energy is calculated as a difference from the same line in a gas, and put on an absolute scale by the measured N 1s at 405.56 eV in NH₃ (as given in Huang, J. Chem. Theory Comput., 20, 7990, 2024). A shift uses no measured value. The valence edge of Si is its bulk's, at the layer's middle in the clean stack, in each functional's own bands, and a crystal's includes spin–orbit coupling. Its distance from this cell's last filled level is our DFT code's, with r²SCAN's for PBEsol. A measurement from the Fermi level is higher by that level's height over the edge. Against measurements, this study's HSE06 values (r²SCAN's at metals) were off on average by 0.32 eV (28.4%) in 55 shifts of atoms at interfaces or defects (with the right sign in 50 of the 51 of 0.3 eV or more), 0.33 eV (12.1%) in 16 shifts between layers (with the right sign in 16 of the 16 of 0.3 eV or more) and 0.42 eV (42% of a typical shift of 1 eV) in 38 lines counted from another element's or from a metal's Fermi level. Our marks are 25% with nine right signs in ten for each of the first two groups, and 0.5 eV for the third. By those, the first misses. Without GeO₂'s values, whose miss led us to change Ge's PAW file, the first group was 0.29 eV (26.6%) off, and the first misses. 49 more measured values have no calculated one. A measured peak's assignment to a bonding is itself often inferred, and some were measured on another shell, as Ga's and Ge's 3d. As a test of the frozen core, HSE06's shifts between gas molecules were set against all-electron ΔSCF in PySCF: N 1s was, on average over 5 shifts, 0.07 eV (2%) off. Each value is one atom's, in one small model, and atoms of one bonding differ by a few tenths of an eV in a glass. The core is frozen but for the hole."], "members": [{"member": "interstitial H, 1.1 Å into the amorphous Si₃N₄ from interface 1: N224, 3.3 Å from the defect's centre, with bonds to three Si", "HSE06": -0.98, "r²SCAN": -0.95, "PBEsol": -0.87}, {"member": "interstitial H, 1.1 Å into the amorphous Si₃N₄ from interface 1: N242, 2.4 Å from the defect's centre, with bonds to three Si", "HSE06": -1.25, "r²SCAN": -1.22, "PBEsol": -1.13}, {"member": "interstitial H, 1.1 Å into the amorphous Si₃N₄ from interface 1: N224, 2.6 Å from the defect's centre, with bonds to three Si", "HSE06": -0.46, "r²SCAN": -0.45, "PBEsol": -0.39}], "agreement": {"margin": 0.1, "all methods": {"on_each_member's_sign": {"agree": 3, "disagree": 0}, "on_each_pair's_order": {"agree": 3, "disagree": 0}}, "r²SCAN against HSE06": {"on_each_member's_sign": {"agree": 3, "disagree": 0}, "on_each_pair's_order": {"agree": 3, "disagree": 0}, "mean_difference": 0.0233, "mean_absolute_difference_as_percent_of_the_mean_size": 2.6, "mean_absolute_difference_in_changes_between_members_as_percent_of_their_mean_size": 2.5}, "PBEsol against HSE06": {"on_each_member's_sign": {"agree": 3, "disagree": 0}, "on_each_pair's_order": {"agree": 3, "disagree": 0}, "mean_difference": 0.1, "mean_absolute_difference_as_percent_of_the_mean_size": 11.2, "mean_absolute_difference_in_changes_between_members_as_percent_of_their_mean_size": 6.3}}}]}